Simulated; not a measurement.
{"formula": "TiMnRhSi", "space_group": "F-43m", "property": "magnetic ground state among collinear orders", "method": {"name": "r²SCAN", "program": "dft", "known_error": "On insulators without a U in our tests, it told rightly whether a magnet has a net moment or is an antiferromagnet in 124 of 135, missed measured ordered moments by 0.4 μB on average, and gave an order to 9 of 22 that really have none. Its competing phases and elements may have used one too. Put on one zero, their energies agreed within 0.13 meV per atom in nine of ten, but about one magnetic run in fifty ended in another state."}, "notes": ["In an intermetallic compound, boride, carbide or silicide of a transition metal, the gap in r²SCAN can be too wide as well as too narrow."], "structure": {"cell": {"a": 5.856}, "sites": [["Ti", "4a", 0, 0, 0], ["Mn", "4c", 0.25, 0.25, 0.25], ["Rh", "4d", 0.75, 0.75, 0.75], ["Si", "4b", 0.5, 0.5, 0.5]], "relaxed_in": "r²SCAN", "starting_structure": "a calculated one from the Open Quantum Materials Database"}, "values": {"magnetic_order": "none", "kind_of_order_is_decided_in_this_method": true, "net_moment_μB_per_formula_unit": 0.0}, "ground_state": {"method": "r²SCAN", "program": "dft", "energy_above_hull_meV_per_atom": 65}, "notes_on_the_results": {"notes": ["No moments survive from a start with parallel spins."]}}